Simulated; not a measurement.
{"formula": "Ba2GaSe4", "space_group": "P2_1/c", "property": "relaxed structure and ground state", "method": {"name": "AM05", "program": "VASP 6.6.1", "in_general": "The crystal is relaxed with density functional theory in VASP, a plane-wave PAW code, using AM05, a GGA functional, with spin. DFT starts from a learned potential's guess (PET-MAD or PET-OMat) where that lies near the starting structure, and from the starting structure too where the guess goes far. A few collinear magnetic orders are tried wherever a moment survives, and the relaxation keeps the starting symmetry unless such an order lowers it. All this is at 0 K, for perfectly ordered crystals, without zero-point energy, spin–orbit coupling, a Hubbard U or long-range dispersion forces. VASP gives the energies, forces and stresses, and our own optimiser moves the atoms and the cell, with the stress corrected for the finite cutoff."}, "values": {"volume_Å3_per_atom": 30.34, "density_g_per_cm3": 5.16, "formation_energy_eV_per_atom": -1.437, "band_gap_eV": 1.09, "least_direct_gap_eV": 1.09, "magnetic_order": "none"}, "structure": {"cell": {"a": 13.192, "b": 6.44, "c": 20.627, "beta": 104.14}, "sites": [["Ba", "4e", 0.0273, 0.2339, 0.1882], ["Ba", "4e", 0.1191, 0.24, 0.4617], ["Ba", "4e", 0.3549, 0.7456, 0.4519], ["Ba", "4e", 0.3926, 0.2342, 0.2835], ["Ga", "4e", 0.1962, 0.6834, 0.5998], ["Ga", "4e", 0.3852, 0.1767, 0.5981], ["Se", "4e", 0.0784, 0.7293, 0.165], ["Se", "4e", 0.1111, 0.7374, 0.4822], ["Se", "4e", 0.1866, 0.0511, 0.3256], ["Se", "4e", 0.188, 0.0786, 0.8243], ["Se", "4e", 0.2279, 0.1883, 0.126], ["Se", "4e", 0.3737, 0.6954, 0.116], ["Se", "4e", 0.383, 0.2469, 0.4848], ["Se", "4e", 0.4572, 0.7362, 0.3216]], "relaxed_in": "AM05", "starting_structure": "a calculated one from the Materials Project", "before_relaxation": {"space_group": "P2_1/c", "cell": {"a": 13.436, "b": 6.541, "c": 21.035, "beta": 104.29}, "sites": [["Ba", "4e", 0.0275, 0.2315, 0.1876], ["Ba", "4e", 0.1184, 0.2372, 0.462], ["Ba", "4e", 0.3542, 0.7432, 0.4515], ["Ba", "4e", 0.3932, 0.235, 0.2838], ["Ga", "4e", 0.1965, 0.6831, 0.5998], ["Ga", "4e", 0.3849, 0.1769, 0.5982], ["Se", "4e", 0.0793, 0.7272, 0.1644], ["Se", "4e", 0.1108, 0.735, 0.4827], ["Se", "4e", 0.1867, 0.0503, 0.3258], ["Se", "4e", 0.1879, 0.0802, 0.8251], ["Se", "4e", 0.2286, 0.1868, 0.1258], ["Se", "4e", 0.3726, 0.693, 0.1157], ["Se", "4e", 0.3837, 0.2453, 0.4857], ["Se", "4e", 0.4579, 0.7362, 0.3218]]}}, "notes_on_the_results": {"notes": ["Relaxed Ba₂GaSe₄: space group P2_1/c, 56 atoms in the primitive cell, 30.34 Å³ per atom, 5.16 g/cm³", "Neighbours: Ba1 has 9 Se at 3.22 to 3.63 Å. Ba2 has 8 Se at 3.21 to 3.51 Å. Ba3 has 8 Se at 3.28 to 3.65 Å [BaSe₈ triangular dodecahedron]. Ba4 has 8 Se (7 at 3.25 to 3.45 and 1 at 4.19 Å) and 1 Ga at 3.84 Å [1 more Se at 4.52 Å]. Ga1 and Ga2 have 4 Se at 2.36 to 2.47 Å [GaSe₄ tetrahedron, angles 100 to 127°]. Se1 and Se8 have 1 Ga at 2.36 to 2.39 Å and 4 Ba at 3.21 to 3.63 Å. Se2 has 1 Ga at 2.44 Å and 5 Ba at 3.24 to 3.54 Å. Se3 and Se4 have 1 Se at 2.38 Å and 5 Ba at 3.25 to 3.65 Å. Se5 has 2 Ga at 2.45 and 2.47 Å (114° apart) and 3 Ba (1 at 3.22, 1 at 3.37 and 1 at 3.45 Å). Se6 has 2 Ga at 2.41 and 2.43 Å (113° apart) and 2 Ba at 3.28 and 3.35 Å. Se7 has 1 Ga at 2.37 Å and 5 Ba (4 at 3.28 to 3.40 and 1 at 4.19 Å).", "Formation energy: −1.437 eV per atom, from bcc Ba (space group Im-3m), α-Ga (space group Cmce) and trigonal Se (space group P3_121).", "Magnetism: no moments survive from a start with parallel spins.", "Band gap (AM05): 1.09 eV, direct, at the zone-boundary point k = (0, 0.5, 0). Here k is in the reciprocal axes of the conventional cell."]}, "run_times": {"this_calculation": ["The learned potential PET-MAD, first guess at the structure, which DFT may not use (56 atoms): 14 s on 4 vCPUs (AMD EPYC).", "VASP, AM05 single point, 2 runs (56 atoms): 8.4 min (4 k-points, spin-polarised, light settings) and 14 min (18 k-points) on 32 vCPUs (AMD EPYC).", "The learned potential PET-OMat, finite-difference Hessian to precondition DFT's relaxation (56 atoms): 16 s on 4 vCPUs (Intel Xeon).", "VASP, AM05 relaxation (56 atoms, 4 k-points, 3 steps): 16 min on 32 vCPUs (AMD EPYC).", "VASP, AM05 single point with band energies (56 atoms, 8 k-points, bands at 68 k-points): 54 min on 32 vCPUs (AMD EPYC).", "Together these used 49 vCPU-hours."]}}